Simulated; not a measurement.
{"formula": "CaMg5As4", "space_group": "P-3m1", "property": "lattice thermal conductivity", "of": {"temperature_K": 300}, "method": {"name": "the phonons' Boltzmann equation with three-phonon, four-phonon and isotope scattering, and wave-like tunnelling between branches, on forces from r²SCAN", "program": "The DFT code, phono3py 4.13 and FourPhonon 1.3, with our own scripts for the force constants", "known_error": "In our test of r²SCAN near 300 K on 44 crystals that are bonded in three dimensions, it lay typically 13% above single crystals' measured values and 50% above polycrystals', and one in ten was off by a factor of 2."}, "notes": ["Ca and Mg are ordered here on sites with like surroundings, over which a real sample may mix them at random. The conductivity is the ordered model's. Scattering by disorder is left out, so the disordered alloy's may be several times lower, above all where it mixes unlike masses.", "The conductivity is a mean over directions, for the perfect lattice as it is at 0 K, whether or not that survives to this temperature.", "The force constants were fitted to the forces in 96 randomly displaced supercells, with Born charges found by perturbation theory with r²SCAN.", "The strongest bonds set the cubic forces' share, which says little of a loosely held atom.", "The carriers' medians are weighted by the heat that each mode carries, and that of the free path needn't be the product of the other two. These medians follow whichever modes still carry the heat, so more scattering can raise them.", "Branches are counted from the lowest at each wavevector.", "The phonons' mesh has 845 wavevectors, and a listed mode's share of the heat is that of all its equivalent wavevectors together. The modes nearest Γ also stand for the longer waves that the mesh misses, so their shares, and those of the lowest frequencies, depend on the mesh.", "Tunnelling between branches is in the conductivity, and is left out of the shares of the heat and of the medians.", "An element's sites are numbered in the order in which the structure lists them.", "Wavevectors q are in the reciprocal axes of the conventional cell.", "The remaining notes are on the crystal's structure and ground state.", "The gap in r²SCAN is typically 20 to 30% too narrow, by our tests."], "structure": {"cell": {"a": 4.304, "c": 13.853}, "sites": [["Ca", "1a", 0, 0, 0], ["Mg", "1b", 0, 0, 0.5], ["Mg", "2d", "1/3", "2/3", 0.1895], ["Mg", "2d", "1/3", "2/3", 0.6726], ["As", "2d", "1/3", "2/3", 0.3873], ["As", "2d", "1/3", "2/3", 0.8703]], "relaxed_in": "r²SCAN", "starting_structure": "a calculated one, made by putting other elements into a structure from the Materials Project or the Crystallography Open Database and relaxing it with the learned potential PET-OMat"}, "values": {"conductivity_W_per_m_K": 2.3, "conductivity_by_axis_W_per_m_K": {"a": 2.3, "b": 2.3, "c": 2.1}, "isotopically_pure_conductivity_W_per_m_K": 2.3, "conductivity_in_100_nm_grains_W_per_m_K": 1.7, "conductivity_by_axis_within_one_100_nm_grain_W_per_m_K": {"a": 1.9, "b": 1.9, "c": 1.5}, "frequency_below_which_heat_is_carried_in_100_nm_grains_cm-1": {"50%": 85, "90%": 184}, "percent_of_heat_by_the_lowest_three_branches_in_100_nm_grains": 38, "lattice_thermal_diffusivity_mm2_per_s": 1.3, "isochoric_heat_capacity_MJ_per_m3_K": 1.73, "heat_carriers": {"median_free_path_nm": 11, "median_speed_km_per_s": 2.8, "median_lifetime_ps": 3.9, "percent_of_heat_capacity_that_carries_half_the_heat": 1.3}, "frequency_below_which_heat_is_carried_cm-1": {"50%": 68, "90%": 147}, "percent_of_heat_by_frequency_cm-1": {"0 to 25": 4, "25 to 50": 35, "50 to 75": 14, "75 to 100": 16, "100 to 125": 15, "125 to 150": 6, "150 to 175": 2, "175 to 200": 1, "200 to 225": 1, "225 to 250": 2, "over 250": 4}, "percent_of_heat_by_branch": {"1": 15, "2": 18, "3": 17, "4": 11, "5": 8, "6": 6, "7 to 30": 25}, "modes_that_carry_the_most_heat": [{"branch": 1, "at": "q = (1/13, 0, 1/5)", "equivalent_wavevectors": 6, "frequency_cm-1": 28, "speed_km_per_s": 3.2, "lifetime_ps": 80, "percent_of_heat": 8.6}, {"branch": 2, "at": "q = (1/13, 0, 1/5)", "equivalent_wavevectors": 6, "frequency_cm-1": 29, "speed_km_per_s": 3.3, "lifetime_ps": 56, "percent_of_heat": 6.2}, {"branch": 3, "at": "q = (1/13, 0, 0)", "equivalent_wavevectors": 6, "frequency_cm-1": 38, "speed_km_per_s": 5.5, "lifetime_ps": 12, "percent_of_heat": 4.6}, {"branch": 3, "at": "q = (0, 0, 1/5)", "equivalent_wavevectors": 2, "frequency_cm-1": 26, "speed_km_per_s": 5.3, "lifetime_ps": 45, "percent_of_heat": 3.7}, {"branch": 3, "at": "q = (0, 1/13, 1/5)", "equivalent_wavevectors": 6, "frequency_cm-1": 47, "speed_km_per_s": 5.5, "lifetime_ps": 7.8, "percent_of_heat": 2.4}, {"branch": 2, "at": "q = (0, 1/13, 2/5)", "equivalent_wavevectors": 6, "frequency_cm-1": 40, "speed_km_per_s": 3.2, "lifetime_ps": 26, "percent_of_heat": 2.2}, {"branch": 1, "at": "q = (1/13, 0, 0)", "equivalent_wavevectors": 6, "frequency_cm-1": 21, "speed_km_per_s": 3.0, "lifetime_ps": 14, "percent_of_heat": 1.7}, {"branch": 2, "at": "q = (1/13, 1/13, 0)", "equivalent_wavevectors": 6, "frequency_cm-1": 41, "speed_km_per_s": 3.3, "lifetime_ps": 17, "percent_of_heat": 1.6}], "heat_capacity_weighted_anharmonic_linewidth_percent_of_frequency": 3.0, "cubic_forces_at_classical_thermal_displacements_percent_of_harmonic": 20, "four_phonon_percent_of_heat_carrying_phonons_scattering": 14, "tunnelling_percent_of_conductivity": 10}, "ground_state": {"method": "r²SCAN", "program": "dft", "energy_above_hull_meV_per_atom": 17, "magnetic_order": "none"}, "notes_on_the_results": {"notes": ["The conductivity would be 19% higher without four-phonon scattering, and unchanged in the relaxation-time approximation.", "Our own correction for the longest sound waves, which phono3py's mesh samples poorly, gives 10% of the conductivity.", "The grains' walls are taken to scatter every phonon. The conductivity in grains includes 0.22 W/(m K) of tunnelling, which was calculated again with the walls' scattering added to the modes' widths. The values by axis within one grain include tunnelling.", "Tunnelling isn't calculated again for the mean values without four-phonon scattering and with one isotope of each element, but is held at 0.22 W/(m K).", "By the fitted force constants, the lowest optical mode at Γ is 63 cm⁻¹, moving the atoms mostly perpendicular to c, with 77% of its kinetic energy on As (47% on As1 and 29% on As2) and 23% on Mg (13% on Mg3 and 11% on Mg2); and the lowest mode of the waves that double the cell, at A, is 32 cm⁻¹, moving the atoms mostly perpendicular to c, with 67% of its kinetic energy on As (45% on As2 and 22% on As1), 20% on Mg (13% on Mg2) and 13% on Ca. Under 40 cm⁻¹ the fit can be off by tens of cm⁻¹, and can hide a weak instability. A mode can be low because its atoms are heavy, so these shares needn't show which atom is held most loosely.", "A separate calculation of its harmonic spectrum, by frozen waves, found no imaginary mode at its own wavevectors."]}, "run_times": {"this_property": ["Drawing of randomly displaced supercells: 1 s on 4 vCPUs (AMD EPYC).", "r²SCAN single point, 90 runs: from 8 s (30 atoms, 16 k-points) to 31 s (50 atoms, 24 k-points) on 16 vCPUs, summing to 20 min.", "r²SCAN single point, 10 runs (50 atoms, 4 k-points): 14 to 25 s each on 4 vCPUs (AMD EPYC), summing to 3.6 min.", "r²SCAN DFPT permittivity and Born charges with their ground state (10 atoms, 98 k-points, 243-point k-mesh for the density and further k-points of its own for the field's response): 26 s on 16 vCPUs (AMD EPYC).", "phono3py and FourPhonon, phonon Boltzmann transport with three-phonon scattering and randomly sampled four-phonon processes, after a fit of force constants to given forces (10 atoms, 845 three-phonon q-points): 5.3 min on 16 vCPUs (AMD EPYC).", "Together these used 7.0 vCPU-hours."]}}